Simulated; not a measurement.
{"material": "amorphous SiO₂/largely crystalline HfO₂ with an oxide layer of 75% Nb and 25% Be", "family": "dipole layers between amorphous silica and largely crystalline hafnia", "design": {"dopant": "Nb", "codopant": "Be", "share": 25}, "added_cations_1e14_per_cm2": {"Be": 1.81, "Nb": 5.44}, "method": "Learned potentials made this structure. NEP89 quenched the two films, and PET-MAD relaxed them, and then, with every mass set to 25 u, melted the middle of the stack at 5000 K, held it at 3200 K for 4.5 ps, cooled it to 1400 K in 9 ps and then to 100 K, and relaxed it. r²SCAN at 500 eV (PAW, Γ point, dipole correction) then relaxed it for up to 12 steps, towards 0.12 eV/Å. Atoms tagged 0 stayed where the potentials put them, and those tagged 2 moved as one body. The undoped stacks' and crystalline oxides' values were calculated beforehand in the DFT code, with the same PAW files. A threshold shift is the vacuum step of a blank, which is the same stack with a layer of HfO₂, less this stack's.", "check_against_measurements": "This method missed its check: for six elements, differences between mean shifts were 0.32 V off, where 0.25 was allowed and predicting no change gives 0.44. That supports a large change's direction, and not its size. The other quantities are unchecked. No measured shift was compared for Be. No measured shift was compared for Nb.", "limits": "There is no silicon channel, gate metal or fixed charge, and the layer was put at the interface by hand. The potentials have no explicit long-range electrostatics. PET-MAD's energies favour large dipoles more than r²SCAN's do, so it probably exaggerates differences between layers. The slab's free faces can set its gap. The melt's height is fixed by an assumed volume for each oxide, which the added thickness mostly repeats.", "note": "This is one small glass. Its step scatters from glass to glass by 0.6 to 1.2 V, depending on the layer, so only the mean of many is a prediction. A state's shares are as the DFT code divides it among the atoms, and another division would give other shares.", "zero_of_the_shifts": "The blank only adds HfO₂ to HfO₂, which should shift nothing, yet its vacuum step lies 0.26 ± 0.05 V from that of the stack with no layer, for an unknown cause. So the zero of these shifts is unsure by about that much, and those from the blank were mostly more negative than the measured ones. This layer's mean shift is negative from the blank and positive from the stack with no layer, so the calculation doesn't show which way it moves a threshold.", "threshold_shift_of_all_cells_V": {"mean": -0.161, "standard_error": 0.064, "cells": 128, "mean_from_the_stack_with_no_layer": 0.104}, "r2SCAN": {"vacuum_step_hafnia_less_silica_eV": -1.528, "slab_gap_eV": 3.435, "highest_filled_state_shares": {"O": 0.95, "Si": 0.0, "Hf": 0.05, "Be": 0.0, "Nb": 0.0}, "lowest_empty_state_shares": {"O": 0.31, "Si": 0.0, "Hf": 0.03, "Be": 0.01, "Nb": 0.65}, "threshold_shift_V": -0.112, "largest_force_left_eV_per_angstrom": 0.117, "dopants": {"Be": {"effective_coordination_number": 3.49, "oxygen_bond_angstrom": 1.592, "share_of_its_oxygens_on_Si": 0.43, "share_of_its_oxygens_on_Hf": 0.43}, "Nb": {"effective_coordination_number": 4.71, "oxygen_bond_angstrom": 1.92, "share_of_its_oxygens_on_Si": 0.33, "share_of_its_oxygens_on_Hf": 0.38}}, "Si_O_Si_bridges": 43, "oxygens_on_one_Si": 10, "O_O_bonds": 0}, "HSE06_on_that_structure": {"vacuum_step_hafnia_less_silica_eV": -1.583, "slab_gap_eV": 4.492}, "structure_from_the_learned_potentials": {"cell_angstrom": [10.5, 10.5, 29.0], "elements": "O O Si O Si O Si O O O O Si O Si O O Si O O O O O O Si O O O O Si O O O Si Si Si O O Si O O Si O Si O O Si Si O O Si O Si Si O Si Si O O O O O O O O O O O Si O O Si Si O O Hf Hf O O O Hf Hf O O O O Hf Hf O Hf O Hf Hf O O O O O O O Hf Hf O O O O O O O O O Hf Hf O O O Hf Hf O O Hf O Hf O O O O Hf O Hf Hf O Hf Hf O O O O O Hf O Hf O O O O O O Be Nb O O O O O Nb O O Nb Nb O O O Nb Be Nb O O O O", "tags": "0000110011101101010100000011000010000101101100111010111101000110010010101112212211121221222121112122111121111221121212222122211122211222121212211111111111111111111111111", "positions_angstrom": [[2.664, 7.051, 7.374], [5.564, 3.476, 7.846], [6.219, 0.589, 6.876], [2.446, 10.055, 8.786], [4.529, 4.097, 11.77], [6.285, 9.89, 10.059], [6.163, 3.412, 6.345], [1.375, 8.033, 5.341], [5.083, 10.252, 20.23], [6.671, 6.713, 9.962], [9.901, 8.387, 11.502], [8.824, 4.387, 7.163], [5.106, 5.606, 11.739], [6.26, 1.77, 12.092], [7.292, 1.156, 7.988], [0.385, 5.651, 11.194], [5.41, 6.345, 5.852], [4.056, 7.048, 9.743], [6.736, 7.254, 5.542], [0.572, 10.226, 10.178], [0.376, 8.959, 7.593], [8.032, 5.595, 7.843], [9.531, 3.603, 8.403], [0.558, 3.048, 8.425], [3.46, 4.846, 8.424], [6.916, 9.828, 6.141], [5.533, 3.111, 12.582], [6.835, 1.857, 10.564], [0.179, 8.973, 5.994], [4.008, 6.889, 5.158], [3.392, 2.081, 8.446], [5.607, 4.732, 5.528], [0.214, 4.017, 11.248], [7.649, 8.38, 6.333], [3.836, 6.4, 8.301], [9.908, 4.815, 6.022], [5.872, 1.86, 5.878], [7.637, 4.851, 15.284], [5.21, 6.528, 7.45], [1.201, 7.748, 9.749], [9.791, 9.998, 11.119], [7.77, 8.082, 7.943], [5.289, 6.886, 10.781], [9.252, 6.77, 9.646], [9.162, 8.438, 5.695], [3.307, 0.58, 7.823], [7.868, 6.794, 8.885], [9.636, 0.375, 12.468], [7.536, 1.516, 13.105], [0.934, 4.253, 5.917], [0.876, 6.606, 16.607], [4.21, 3.451, 8.709], [7.283, 0.627, 9.581], [5.329, 0.435, 12.221], [1.119, 9.217, 9.029], [6.041, 9.57, 11.655], [0.987, 2.714, 5.295], [4.488, 3.469, 10.294], [1.383, 4.032, 7.446], [1.86, 5.415, 5.284], [4.829, 0.07, 7.572], [0.994, 3.282, 9.993], [8.685, 10.498, 10.022], [2.594, 0.757, 6.368], [7.766, 3.491, 6.364], [8.418, 10.009, 14.82], [0.278, 0.039, 5.488], [2.464, 6.873, 5.754], [5.213, 8.192, 11.729], [0.528, 1.597, 7.677], [10.463, 7.127, 10.612], [1.073, 1.298, 6.147], [2.629, 0.266, 19.517], [5.107, 7.228, 19.992], [8.673, 5.416, 19.683], [2.554, 8.77, 23.422], [1.084, 8.773, 22.028], [1.72, 0.13, 16.192], [9.054, 8.782, 21.821], [2.556, 1.768, 23.421], [6.065, 0.049, 18.576], [10.411, 0.235, 20.188], [2.145, 4.955, 18.232], [1.408, 0.022, 23.842], [2.04, 2.348, 18.057], [2.555, 5.266, 23.419], [10.472, 3.52, 22.306], [9.894, 1.831, 14.778], [7.809, 5.272, 23.406], [3.853, 7.019, 23.792], [5.218, 7.021, 22.316], [1.635, 1.924, 20.021], [3.852, 0.02, 23.797], [7.078, 5.448, 18.306], [6.833, 3.835, 16.246], [7.878, 3.505, 19.63], [9.055, 1.771, 21.824], [7.795, 10.434, 19.86], [1.087, 5.269, 22.023], [5.216, 0.021, 22.318], [3.44, 4.967, 19.779], [10.274, 7.116, 20.106], [4.269, 9.504, 17.932], [1.765, 8.612, 18.438], [3.8, 8.775, 21.836], [3.044, 8.23, 15.526], [7.875, 7.349, 19.66], [5.107, 3.936, 19.593], [7.343, 1.6, 18.104], [6.33, 8.772, 22.022], [5.219, 3.52, 22.316], [0.648, 3.694, 17.365], [10.436, 3.085, 20.101], [6.332, 1.769, 22.029], [4.839, 6.648, 17.223], [10.474, 7.021, 22.304], [9.182, 9.049, 19.595], [9.105, 7.024, 23.774], [6.662, 0.019, 23.84], [7.807, 8.772, 23.408], [9.058, 5.273, 21.821], [3.397, 8.827, 19.685], [1.408, 3.521, 23.842], [9.104, 0.024, 23.784], [3.804, 1.768, 21.835], [2.479, 3.539, 20.594], [10.023, 0.12, 16.072], [1.5, 3.784, 15.53], [7.81, 1.77, 23.412], [10.47, 0.024, 22.309], [3.852, 3.516, 23.792], [3.1, 0.647, 17.584], [8.927, 1.722, 19.45], [6.332, 5.272, 22.022], [6.663, 3.524, 23.837], [1.411, 7.018, 23.837], [2.653, 6.862, 19.98], [9.103, 3.522, 23.777], [1.141, 6.757, 18.615], [3.804, 5.267, 21.835], [6.372, 3.347, 18.119], [1.086, 1.772, 22.027], [6.664, 7.023, 23.835], [10.061, 5.15, 18.357], [6.742, 8.799, 17.807], [0.934, 6.167, 13.927], [9.247, 3.34, 11.404], [8.272, 0.012, 13.283], [4.472, 7.111, 15.426], [8.137, 3.997, 13.93], [0.629, 3.596, 12.828], [6.709, 6.169, 14.987], [3.096, 4.109, 12.497], [3.627, 5.629, 14.612], [7.584, 8.169, 14.559], [0.336, 8.848, 15.264], [5.631, 8.398, 14.688], [2.016, 4.696, 13.999], [9.195, 2.638, 13.27], [9.97, 2.029, 17.62], [7.348, 9.352, 12.63], [8.568, 7.767, 16.106], [6.25, 7.163, 18.513], [1.799, 9.124, 15.7], [10.146, 6.923, 15.286], [9.523, 9.754, 17.773], [4.871, 1.628, 17.712], [8.849, 7.195, 13.669], [9.172, 5.251, 15.77]]}, "structure_after_r2SCAN": {"cell_angstrom": [10.5, 10.5, 29.0], "elements": "O O Si O Si O Si O O O O Si O Si O O Si O O O O O O Si O O O O Si O O O Si Si Si O O Si O O Si O Si O O Si Si O O Si O Si Si O Si Si O O O O O O O O O O O Si O O Si Si O O Hf Hf O O O Hf Hf O O O O Hf Hf O Hf O Hf Hf O O O O O O O Hf Hf O O O O O O O O O Hf Hf O O O Hf Hf O O Hf O Hf O O O O Hf O Hf Hf O Hf Hf O O O O O Hf O Hf O O O O O O Be Nb O O O O O Nb O O Nb Nb O O O Nb Be Nb O O O O", "tags": "0000110011101101010100000011000010000101101100111010111101000110010010101112212211121221222121112122111121111221121212222122211122211222121212211111111111111111111111111", "positions_angstrom": [[2.664, 7.051, 7.374], [5.564, 3.476, 7.846], [6.219, 0.589, 6.876], [2.446, 10.055, 8.786], [4.573, 4.114, 11.738], [6.263, 9.921, 10.047], [6.163, 3.412, 6.345], [1.375, 8.033, 5.341], [5.292, 10.386, 20.064], [6.694, 6.734, 9.961], [9.925, 8.423, 11.471], [8.824, 4.387, 7.163], [5.147, 5.62, 11.719], [6.278, 1.791, 12.098], [7.292, 1.156, 7.988], [0.421, 5.676, 11.143], [5.41, 6.345, 5.852], [4.068, 7.055, 9.741], [6.736, 7.254, 5.542], [0.565, 10.27, 10.144], [0.376, 8.959, 7.593], [8.032, 5.595, 7.843], [9.531, 3.603, 8.403], [0.558, 3.048, 8.425], [3.46, 4.846, 8.424], [6.916, 9.828, 6.141], [5.551, 3.134, 12.582], [6.853, 1.869, 10.57], [0.179, 8.973, 5.994], [4.008, 6.889, 5.158], [3.392, 2.081, 8.446], [5.607, 4.732, 5.528], [0.254, 4.049, 11.206], [7.649, 8.38, 6.333], [3.836, 6.4, 8.301], [9.908, 4.815, 6.022], [5.872, 1.86, 5.878], [7.745, 4.937, 15.149], [5.21, 6.528, 7.45], [1.224, 7.778, 9.743], [9.791, 10.025, 11.084], [7.77, 8.082, 7.943], [5.311, 6.906, 10.768], [9.271, 6.79, 9.634], [9.162, 8.438, 5.695], [3.307, 0.58, 7.823], [7.884, 6.797, 8.881], [9.656, 0.442, 12.408], [7.56, 1.557, 13.101], [0.934, 4.253, 5.917], [1.028, 6.686, 16.451], [4.21, 3.451, 8.709], [7.276, 0.641, 9.575], [5.348, 0.455, 12.236], [1.113, 9.238, 9.021], [6.058, 9.597, 11.645], [0.987, 2.714, 5.295], [4.54, 3.462, 10.278], [1.383, 4.032, 7.446], [1.86, 5.415, 5.284], [4.829, 0.07, 7.572], [1.037, 3.284, 9.974], [8.672, 10.49, 9.998], [2.594, 0.757, 6.368], [7.766, 3.491, 6.364], [8.515, 10.076, 14.752], [0.278, 0.039, 5.488], [2.464, 6.873, 5.754], [5.248, 8.209, 11.724], [0.528, 1.597, 7.677], [10.483, 7.156, 10.592], [1.073, 1.298, 6.147], [2.834, 0.368, 19.344], [5.312, 7.341, 19.828], [8.866, 5.546, 19.524], [2.776, 8.914, 23.249], [1.306, 8.917, 21.855], [1.871, 0.229, 16.04], [9.277, 8.925, 21.648], [2.778, 1.912, 23.248], [6.276, 0.178, 18.42], [10.622, 0.356, 20.027], [2.356, 5.077, 18.08], [1.631, 0.165, 23.67], [2.257, 2.453, 17.902], [2.777, 5.41, 23.246], [10.694, 3.663, 22.133], [9.982, 1.922, 14.679], [8.031, 5.416, 23.233], [4.075, 7.163, 23.619], [5.44, 7.165, 22.143], [1.895, 2.056, 19.865], [4.074, 0.163, 23.624], [7.283, 5.573, 18.138], [6.938, 3.93, 16.113], [8.095, 3.634, 19.474], [9.277, 1.915, 21.651], [7.997, 10.563, 19.706], [1.309, 5.413, 21.85], [5.438, 0.164, 22.146], [3.667, 5.123, 19.617], [10.481, 7.266, 19.937], [4.484, 9.636, 17.76], [2.008, 8.71, 18.216], [4.023, 8.918, 21.663], [3.152, 8.309, 15.411], [8.059, 7.475, 19.517], [5.335, 4.066, 19.493], [7.56, 1.722, 17.945], [6.553, 8.916, 21.85], [5.441, 3.664, 22.143], [0.846, 3.803, 17.268], [10.683, 3.206, 19.912], [6.555, 1.913, 21.856], [4.978, 6.754, 17.111], [10.696, 7.165, 22.132], [9.373, 9.171, 19.455], [9.328, 7.168, 23.601], [6.884, 0.162, 23.668], [8.03, 8.916, 23.235], [9.281, 5.416, 21.648], [3.608, 8.952, 19.506], [1.63, 3.665, 23.67], [9.326, 0.167, 23.611], [4.027, 1.911, 21.662], [2.708, 3.693, 20.426], [10.19, 0.22, 15.932], [1.627, 3.853, 15.419], [8.032, 1.913, 23.239], [10.692, 0.167, 22.136], [4.075, 3.66, 23.619], [3.298, 0.755, 17.402], [9.145, 1.847, 19.291], [6.555, 5.416, 21.849], [6.886, 3.668, 23.664], [1.633, 7.162, 23.664], [2.844, 6.999, 19.839], [9.325, 3.666, 23.604], [1.354, 6.878, 18.455], [4.027, 5.41, 21.662], [6.555, 3.443, 17.992], [1.309, 1.916, 21.854], [6.886, 7.166, 23.662], [10.26, 5.286, 18.218], [6.94, 8.916, 17.636], [1.022, 6.256, 13.774], [9.286, 3.366, 11.326], [8.306, 0.081, 13.239], [4.573, 7.194, 15.32], [8.181, 4.081, 13.788], [0.658, 3.649, 12.778], [6.822, 6.261, 14.87], [3.113, 4.131, 12.403], [3.712, 5.712, 14.494], [7.687, 8.241, 14.494], [0.463, 8.934, 15.129], [5.736, 8.492, 14.614], [2.099, 4.791, 13.902], [9.241, 2.691, 13.181], [10.178, 2.137, 17.485], [7.403, 9.412, 12.57], [8.702, 7.832, 16.027], [6.458, 7.283, 18.346], [1.922, 9.223, 15.569], [10.259, 7.004, 15.173], [9.714, 9.861, 17.631], [5.065, 1.76, 17.594], [8.948, 7.296, 13.578], [9.282, 5.327, 15.626]]}, "run_times": ["melt and quench of 2 cells with the learned potential PET-MAD, 64 runs (169 atoms): 3,645 to 6,798 s each on 4 vCPUs (AMD EPYC).", "r²SCAN relaxation, 128 runs (169 atoms): 113 to 1,267 s each on 16 vCPUs (AMD EPYC, Intel Xeon).", "HSE06 single point, 4 runs (169 atoms): 490 to 841 s each on 16 vCPUs (AMD EPYC, Intel Xeon)."]}